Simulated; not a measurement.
{"formula": "FeMo3S4", "space_group": "P-1", "property": "lattice thermal conductivity", "of": {"temperature_K": 300}, "method": {"name": "the phonons' Boltzmann equation with three-phonon, four-phonon and isotope scattering but none by spins, and wave-like tunnelling between branches, on forces from r²SCAN", "program": "The DFT code, phono3py 4.13 and FourPhonon 1.3, with our own scripts for the force constants", "known_error": "In our test of r²SCAN near 300 K on 44 crystals that are bonded in three dimensions, it lay typically 13% above single crystals' measured values and 50% above polycrystals', and one in ten was off by a factor of 2. None of those was a metal or a magnet, or held hydrogen."}, "notes": ["The conductivity is a mean over directions, for the perfect lattice as it is at 0 K, whether or not that survives to this temperature.", "The force constants were fitted to the forces in 70 randomly displaced supercells, with Born charges found by perturbation theory with PBEsol+U, on the crystal as relaxed in that, with a U of 3.5 eV on Fe and 4.38 eV on Mo.", "The forces are those of the antiferromagnetic state that was calculated, at 0 K. Heat that the spins carry is left out, and so is their scattering of phonons. That scattering would lower the lattice's part, above all where the spins are disordered. In our test at 300 K, MnF₂, MnO and MnTe, and NiO and Fe₂O₃ with a U, came out at 0.7 to 1.4 times their measured conductivities, but Cr₂O₃ at 3.4 times.", "The strongest bonds set the cubic forces' share, which says little of a loosely held atom.", "The carriers' medians are weighted by the heat that each mode carries, and that of the free path needn't be the product of the other two. These medians follow whichever modes still carry the heat, so more scattering can raise them.", "Branches are counted from the lowest at each wavevector.", "The phonons' mesh has 441 wavevectors, and a listed mode's share of the heat is that of all its equivalent wavevectors together. The modes nearest Γ also stand for the longer waves that the mesh misses, so their shares, and those of the lowest frequencies, depend on the mesh. The four-phonon rates are sampled at random, so the lifetime and share of a mode that is scattered mostly that way can be far off.", "Tunnelling between branches is in the conductivity, and is left out of the shares of the heat and of the medians.", "An element's sites are numbered in the order in which the structure lists them.", "The heat capacity and the diffusivity too are the vibrations' alone.", "Wavevectors q are in the reciprocal axes of the conventional cell.", "The remaining notes are on the crystal's structure and ground state.", "r²SCAN's large moments can open a gap in a chalcogenide or pnictide of Fe, Co or Ni that is really a metal, as FeSe is, though a real gap may also be over twice as wide.", "r²SCAN can choose the wrong magnetic order, or give one to a crystal that really has none.", "r²SCAN puts the magnetic metals Cr, Fe and Co too low in energy beside many of their compounds, so this crystal's energy above the hull may be too high."], "caution": "Some of these results are doubtful; see the notes after them.", "structure": {"cell": {"a": 6.488, "b": 6.516, "c": 6.528, "alpha": 98.13, "beta": 91.67, "gamma": 95.41}, "sites": [["Fe", "2i", -0.0122, 0.1485, 0.4103], ["Mo", "2i", 0.2257, 0.4107, 0.0476], ["Mo", "2i", 0.4162, 0.5375, 0.728], ["Mo", "2i", 0.4558, 0.7765, 0.0988], ["S", "2i", 0.1394, 0.7224, 0.8886], ["S", "2i", 0.2043, 0.187, 0.7121], ["S", "2i", 0.2659, 0.6398, 0.3818], ["S", "2i", 0.361, 0.1401, 0.2261]], "relaxed_in": "r²SCAN", "starting_structure": "a measured one from the Crystallography Open Database"}, "values": {"conductivity_W_per_m_K": 1.7, "conductivity_by_axis_W_per_m_K": null, "principal_conductivities_W_per_m_K": null, "isotopically_pure_conductivity_W_per_m_K": 1.7, "conductivity_in_100_nm_grains_W_per_m_K": 1.3, "frequency_below_which_heat_is_carried_in_100_nm_grains_cm-1": {"50%": 64, "90%": 220}, "percent_of_heat_by_the_lowest_three_branches_in_100_nm_grains": 57, "lattice_thermal_diffusivity_mm2_per_s": 0.78, "isochoric_heat_capacity_MJ_per_m3_K": 2.14, "heat_carriers": {"median_free_path_nm": 18, "median_speed_km_per_s": 3.0, "median_lifetime_ps": 6.0, "percent_of_heat_capacity_that_carries_half_the_heat": 0.47}, "frequency_below_which_heat_is_carried_cm-1": {"50%": 52, "90%": 202}, "percent_of_heat_by_frequency_cm-1": {"0 to 50": 44, "50 to 100": 34, "100 to 150": 8, "150 to 200": 4, "200 to 250": 5, "250 to 300": 4, "over 300": 1}, "percent_of_heat_by_branch": {"1": 9, "2": 29, "3": 28, "4": 4, "5": 9, "6": 3, "7 to 48": 18}, "modes_that_carry_the_most_heat": [{"branch": 3, "at": "q = (0, 0, 1/7)", "equivalent_wavevectors": 2, "frequency_cm-1": 45, "speed_km_per_s": 5.9, "lifetime_ps": 21, "percent_of_heat": 7.1}, {"branch": 3, "at": "q = (0, 1/7, 0)", "equivalent_wavevectors": 2, "frequency_cm-1": 43, "speed_km_per_s": 5.5, "lifetime_ps": 20, "percent_of_heat": 5.8}, {"branch": 3, "at": "q = (0, 1/7, −1/7)", "equivalent_wavevectors": 2, "frequency_cm-1": 51, "speed_km_per_s": 5.2, "lifetime_ps": 14, "percent_of_heat": 3.2}, {"branch": 2, "at": "q = (0, 1/7, 0)", "equivalent_wavevectors": 2, "frequency_cm-1": 22, "speed_km_per_s": 3.0, "lifetime_ps": 30, "percent_of_heat": 2.7}, {"branch": 3, "at": "q = (1/9, 0, 1/7)", "equivalent_wavevectors": 2, "frequency_cm-1": 59, "speed_km_per_s": 5.6, "lifetime_ps": 8.9, "percent_of_heat": 2.1}, {"branch": 2, "at": "q = (1/9, 0, 1/7)", "equivalent_wavevectors": 2, "frequency_cm-1": 34, "speed_km_per_s": 3.4, "lifetime_ps": 24, "percent_of_heat": 2.0}, {"branch": 3, "at": "q = (1/9, 0, 0)", "equivalent_wavevectors": 2, "frequency_cm-1": 35, "speed_km_per_s": 6.0, "lifetime_ps": 6.8, "percent_of_heat": 1.6}, {"branch": 2, "at": "q = (0, 0, 1/7)", "equivalent_wavevectors": 2, "frequency_cm-1": 21, "speed_km_per_s": 2.9, "lifetime_ps": 20, "percent_of_heat": 1.6}], "heat_capacity_weighted_anharmonic_linewidth_percent_of_frequency": 3.5, "that_linewidth_without_four_phonon_scattering_percent": 1.9, "cubic_forces_at_classical_thermal_displacements_percent_of_harmonic": 13, "four_phonon_percent_of_heat_carrying_phonons_scattering": 23, "tunnelling_percent_of_conductivity": 13}, "ground_state": {"method": "r²SCAN", "program": "dft", "energy_above_hull_meV_per_atom": 23, "magnetic_order": "antiferromagnetic"}, "notes_on_the_results": {"notes": ["The direction of the lowest principal value lies 28° from a.", "The values by direction aren't settled, since the mesh of phonons is too coarse for them.", "The conductivity would be 47% higher without four-phonon scattering, and 1% lower in the relaxation-time approximation. The rise without four-phonon scattering is more than those collisions' share suggests, partly since it rests on modes with little other scattering, which are sampled coarsely.", "Our own correction for the longest sound waves, which phono3py's mesh samples poorly, gives 15% of the conductivity.", "The grains' walls are taken to scatter every phonon. The conductivity in grains includes 0.21 W/(m K) of tunnelling, which was calculated again with the walls' scattering added to the modes' widths.", "Tunnelling isn't calculated again for the mean values without four-phonon scattering and with one isotope of each element, but is held at 0.21 W/(m K).", "By the fitted force constants, the lowest optical mode at Γ is 63 cm⁻¹, with 86% of its kinetic energy on Fe; and the lowest mode of the waves that double the cell, at q = (1/2, 0, 0), is 46 cm⁻¹, with 44% of its kinetic energy on Mo (17% on Mo3 and 16% on Mo2), 35% on Fe and 22% on S. A mode can be low because its atoms are heavy, so these shares needn't show which atom is held most loosely.", "A separate calculation of its harmonic spectrum, by frozen waves, found no imaginary mode at its own wavevectors."]}, "run_times": {"this_property": ["Drawing of randomly displaced supercells: 3 s on 4 vCPUs (AMD EPYC).", "r²SCAN single point, 72 runs (spin-polarised): from 1.7 min (96 atoms, 12 k-points) to 11 min (160 atoms, 12 k-points) on 16 vCPUs (AMD EPYC), summing to 5.8 h.", "r²SCAN single point, 2 runs (160 atoms, 36 k-points, spin-polarised): 17 min each on 32 vCPUs (Intel Xeon).", "PBEsol+U single point, 3 runs (32 atoms, spin-polarised): from 26 s (24 k-points) to 73 s (90 k-points) on 16 vCPUs (AMD EPYC), summing to 2.6 min.", "PBEsol+U search for the lowest filling of the orbitals (32 atoms, 9 k-points, spin-polarised, light settings): 27 min on 16 vCPUs (AMD EPYC).", "PBEsol+U relaxation (32 atoms, 40 k-points, spin-polarised, 12 steps): 2.5 min on 16 vCPUs (AMD EPYC).", "PBEsol+U single point with band energies, 3 runs (32 atoms, 90 k-points, spin-polarised): from 49 s (bands at 15 k-points) to 1.9 min (bands at 143 k-points) on 16 vCPUs (AMD EPYC), summing to 3.5 min.", "PBEsol+U DFPT permittivity and Born charges with their ground state (32 atoms, 50 k-points, 256-point k-mesh for the field's response in a reduced basis, spin-polarised): 25 min on 32 vCPUs (Intel Xeon).", "phono3py and FourPhonon, phonon Boltzmann transport with three-phonon scattering and randomly sampled four-phonon processes, after a fit of force constants to given forces (16 atoms, 441 three-phonon q-points): 11 min on 16 vCPUs (Intel Xeon).", "Together these used 136 vCPU-hours."]}}